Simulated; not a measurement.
{"material": "amorphous Ge₃₈B₃₄Si₂₈ oxide", "family": "silicate glasses and oxynitrides", "design": {"base": "Si", "second": "Ge", "second_percent": 38, "third": "B", "third_percent": 34, "fourth": null, "fourth_percent": 0, "nitrogen": 0}, "nominal_atomic_percent": {"B": 12.01, "Ge": 13.43, "O": 64.66, "Si": 9.89}, "method": "One cell of this glass, which learned potentials quenched from the melt and DFT then relaxed. One cell's values scatter about the glass's. Springs kept the hot anions from pairing. So fast a quench leaves more disorder than a real glass has, and the composition may really crystallise or unmix. VASP then calculated the cells in r²SCAN+rVV10 at one k-point, without spin. A cell counts as relaxed if no force is over 0.15 eV/Å. A learned potential proposes how the ions follow a strain or a field, and directions in which it slides are pinned. That can leave one cell's modulus a fifth too high. The moduli are Voigt's averages, an upper bound. Neighbours are counted within 1.32 times the cation's usual distance to its three nearest anions, and their means are over the cations. The mean bond length averages each kind of bond's median. The formation energy is from the elements' crystals and molecules, whose runs had their own cutoff and k-meshes, with no correction. The electrons' responses are plain r²SCAN's. The spectrum is of independent electrons on a finer mesh, with the empty bands raised by HSE06's shift. Tauc's line is fitted where α is 30,000 to 100,000 per cm, and no gap is given where it ends well below the cells' lowest transitions. The index is at 633 nm, from ε∞ in a finite field, with that spectrum's dispersion.", "check_against_measurements": {"summary": "Against measurements on dense films and bulk glasses of oxides and oxynitrides, this method's mean error, and its root-mean-square error in a change, were: density 1% low and 5% (45 cases); Young's modulus 18% low and 21% (29 cases); index 1% high and 3% (34 cases); dielectric constant κ 3% low and 37% (76 cases); Tauc gap 13% low and 23% (31 cases, and 1 with no value). Over amorphous materials of all sorts, they were 1% high and 2% for 50 bond lengths, and 1% high and 13% for 53 coordination numbers. No formation energy or thermal conductivity was compared.", "properties": {"density": {"bar": "met", "least_change_taken_as_resolved": "12%"}, "Young's modulus": {"bar": "missed, with an error in a change of 21% (23% among films), against a bar of 11% and 64% for predicting no change", "least_change_taken_as_resolved": "26%"}, "refractive index": {"bar": "missed, with an error in a change of 4.1% among films, against a bar of 3.5% and 19% for predicting no change", "least_change_taken_as_resolved": "7%"}, "dielectric constant κ": {"bar": "missed, with an error in a change of 37% (45% among films), against a bar of 15% and 90% for predicting no change", "least_change_taken_as_resolved": "57%"}, "Tauc gap": {"bar": "missed, with an error in a change of 23%, against a bar of 9% and 39% for predicting no change", "least_change_taken_as_resolved": "26%"}, "mean bond length": {"bar": "missed, with an error in a change of 2.7% among films, against a bar of 2% and 22% for predicting no change", "least_change_taken_as_resolved": "4%"}, "mean coordination number": {"bar": "missed, with an error in a change of 13% (15% among films), against a bar of 10% and 69% for predicting no change", "least_change_taken_as_resolved": "17%"}}}, "atoms_in_the_cell": {"B": 12, "Ge": 13, "O": 64, "Si": 10}, "density_g_per_cm3": 2.697, "youngs_modulus_gpa": 37.049, "mean_coordination": 3.657, "mean_bond_length_angstrom": 1.603, "formation_energy_ev_per_atom": -2.321, "bulk_modulus_gpa": 17.447, "shear_modulus_gpa": 16.163, "failures": [], "structure_from_the_learned_potential": {"cubic_cell_side_angstrom": 11.364, "positions_angstrom": {"B": [[7.853, 4.371, 5.107], [3.903, 6.599, 7.157], [9.717, 1.535, 2.554], [11.221, 11.141, 3.404], [4.053, 0.747, 11.103], [6.98, 6.128, 3.766], [1.832, 10.319, 7.489], [4.776, 3.117, 4.192], [10.766, 3.546, 7.524], [3.846, 10.763, 9.165], [9.673, 1.751, 8.784], [1.753, 0.958, 11.095]], "Ge": [[7.285, 2.539, 3.157], [11.041, 10.441, 0.666], [1.894, 5.314, 0.769], [2.647, 5.192, 3.75], [0.218, 5.71, 5.955], [5.713, 10.092, 10.971], [7.832, 0.126, 6.261], [6.316, 3.085, 6.689], [9.287, 1.634, 0.031], [9.15, 7.524, 8.847], [1.492, 3.213, 9.514], [7.106, 9.273, 4.205], [10.957, 10.732, 6.059]], "O": [[11.118, 10.241, 2.392], [1.173, 1.567, 10.024], [0.465, 10.739, 4.552], [10.695, 1.038, 3.343], [10.558, 6.802, 5.028], [0.297, 3.922, 8.477], [4.04, 0.642, 9.719], [9.982, 2.417, 7.637], [7.624, 6.863, 9.354], [8.196, 8.2, 5.056], [0.716, 6.609, 7.366], [7.197, 10.517, 10.161], [9.28, 9.248, 9.114], [4.217, 5.275, 7.147], [4.166, 5.052, 9.743], [10.079, 2.283, 1.456], [7.765, 9.298, 2.574], [1.511, 4.023, 11.05], [2.96, 1.342, 0.303], [5.957, 8.845, 0.794], [1.031, 6.718, 0.267], [8.155, 7.444, 0.481], [9.176, 7.017, 7.2], [9.084, 0.511, 8.776], [7.466, 3.799, 1.978], [10.936, 8.844, 0.075], [5.028, 0.118, 0.462], [10.612, 4.311, 6.396], [9.937, 2.373, 9.97], [4.516, 9.683, 9.709], [1.497, 5.032, 2.442], [9.526, 0.36, 5.897], [5.538, 3.332, 8.226], [3.162, 7.117, 8.176], [5.857, 6.053, 4.541], [1.189, 11.19, 0.242], [6.933, 6.862, 2.614], [5.889, 6.33, 11.239], [5.567, 2.34, 3.341], [2.877, 3.26, 8.454], [1.697, 9.038, 7.025], [7.025, 10.892, 4.827], [7.962, 4.793, 11.015], [5.549, 3.753, 0.167], [10.368, 6.802, 9.874], [3.755, 3.834, 3.633], [4.988, 3.099, 5.536], [9.592, 11.277, 0.13], [1.171, 8.211, 9.439], [8.049, 5.388, 4.202], [7.513, 10.289, 7.501], [7.367, 4.481, 6.38], [7.037, 1.524, 6.893], [10.341, 9.137, 6.325], [0.8, 11.207, 7.255], [8.385, 1.227, 2.784], [2.956, 10.69, 8.148], [4.278, 7.426, 6.149], [7.99, 3.069, 4.666], [3.624, 5.541, 0.878], [1.673, 5.125, 5.198], [5.458, 8.646, 4.178], [7.602, 2.11, 11.321], [3.48, 6.752, 3.719]], "Si": [[4.787, 5.158, 11.207], [4.75, 7.241, 4.617], [7.144, 3.603, 0.405], [7.463, 6.335, 10.863], [8.249, 10.482, 8.943], [1.688, 7.731, 7.985], [7.191, 8.122, 1.603], [4.183, 4.208, 8.379], [9.561, 7.817, 5.843], [0.204, 7.63, 10.605]]}}, "structure_relaxed_by_dft": {"cubic_cell_side_angstrom": 11.356, "positions_angstrom": {"B": [[7.859, 4.377, 5.124], [3.904, 6.595, 7.142], [9.707, 1.518, 2.559], [11.193, 11.083, 3.411], [4.053, 0.774, 11.12], [7.014, 6.118, 3.745], [1.841, 10.34, 7.473], [4.758, 3.088, 4.209], [10.75, 3.552, 7.496], [3.851, 10.768, 9.162], [9.676, 1.743, 8.765], [1.754, 0.98, 11.122]], "Ge": [[7.262, 2.508, 3.173], [11.051, 10.428, 0.671], [1.884, 5.31, 0.763], [2.632, 5.165, 3.746], [0.2, 5.726, 5.937], [5.727, 10.108, 10.967], [7.821, 0.131, 6.261], [6.318, 3.09, 6.703], [9.283, 1.635, 0.031], [9.141, 7.496, 8.828], [1.476, 3.202, 9.504], [7.1, 9.29, 4.181], [10.94, 10.722, 6.079]], "O": [[11.103, 10.187, 2.391], [1.154, 1.563, 10.044], [0.434, 10.669, 4.563], [10.685, 0.994, 3.331], [10.56, 6.845, 5.009], [0.316, 3.922, 8.43], [4.01, 0.654, 9.736], [9.982, 2.412, 7.616], [7.623, 6.81, 9.339], [8.199, 8.227, 5.036], [0.712, 6.627, 7.341], [7.202, 10.577, 10.164], [9.244, 9.215, 9.134], [4.178, 5.26, 7.148], [4.132, 5.061, 9.744], [10.066, 2.282, 1.463], [7.777, 9.323, 2.553], [1.472, 4.022, 11.039], [2.965, 1.392, 0.324], [5.976, 8.84, 0.779], [1.082, 6.735, 0.221], [8.171, 7.447, 0.453], [9.153, 6.995, 7.175], [9.125, 0.485, 8.758], [7.414, 3.785, 2.002], [10.94, 8.84, 0.059], [5.027, 0.13, 0.481], [10.568, 4.336, 6.381], [9.917, 2.383, 9.953], [4.543, 9.694, 9.696], [1.473, 5.023, 2.435], [9.513, 0.361, 5.876], [5.538, 3.348, 8.243], [3.156, 7.142, 8.144], [5.852, 6.018, 4.463], [1.214, 11.196, 0.293], [7.004, 6.869, 2.602], [5.89, 6.308, 11.247], [5.544, 2.295, 3.364], [2.882, 3.224, 8.469], [1.693, 9.064, 6.984], [6.993, 10.904, 4.824], [7.965, 4.777, 11.042], [5.534, 3.734, 0.147], [10.381, 6.788, 9.843], [3.725, 3.796, 3.648], [4.988, 3.096, 5.552], [9.602, 11.27, 0.135], [1.162, 8.245, 9.397], [8.079, 5.402, 4.228], [7.504, 10.281, 7.5], [7.371, 4.488, 6.399], [7.05, 1.534, 6.92], [10.303, 9.142, 6.401], [0.802, 11.232, 7.254], [8.371, 1.208, 2.796], [2.967, 10.683, 8.139], [4.319, 7.399, 6.129], [7.96, 3.07, 4.673], [3.618, 5.51, 0.898], [1.645, 5.103, 5.189], [5.466, 8.62, 4.141], [7.592, 2.095, 11.33], [3.46, 6.728, 3.725]], "Si": [[4.775, 5.146, 11.203], [4.757, 7.216, 4.587], [7.126, 3.587, 0.421], [7.465, 6.315, 10.861], [8.249, 10.474, 8.94], [1.684, 7.758, 7.947], [7.221, 8.13, 1.587], [4.167, 4.2, 8.385], [9.549, 7.832, 5.84], [0.218, 7.636, 10.568]]}}, "run_times": ["melt and quench on the learned potential PET-MAD-S 1.6 (with VASP's single points, to correct its pressure), 6 runs (99 to 102 atoms): 11,019 to 28,768 s each on 4 vCPUs (AMD EPYC).", "r²SCAN+rVV10 relaxation in VASP, 6 runs (99 to 102 atoms): 891 to 4,475 s each on 16 vCPUs (AMD EPYC, Intel Xeon).", "r²SCAN response to a field in VASP, 4 runs (99 to 102 atoms): 1,111 to 1,359 s each on 16 vCPUs (Intel Xeon).", "r²SCAN+rVV10 force constants in VASP, 4 runs (99 to 102 atoms): 891 to 2,190 s each on 16 vCPUs (AMD EPYC, Intel Xeon).", "r²SCAN+rVV10 elastic constants in VASP, 5 runs (99 to 102 atoms): 2,115 to 3,224 s each on 16 vCPUs (AMD EPYC, Intel Xeon).", "HSE06 levels in VASP, 4 runs (99 to 102 atoms): 195 to 392 s each on 16 vCPUs (AMD EPYC, Intel Xeon).", "r²SCAN optical spectrum in VASP, 4 runs (99 to 102 atoms): 625 to 756 s each on 16 vCPUs (AMD EPYC, Intel Xeon).", "r²SCAN response to a field in VASP (again, by damped steps, as the Born charges had missed their sum rule), 2 runs (99 to 102 atoms): 2,689 to 4,502 s each on 16 vCPUs (AMD EPYC).", "r²SCAN+rVV10 elastic constants in VASP, with no result: 2,264 s on 16 vCPUs (AMD EPYC)."]}